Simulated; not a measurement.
{"formula": "HfFeP", "space_group": "Pnma", "property": "orbital make-up of the electronic states", "method": {"name": "r²SCAN, with Löwdin's projections of the states", "program": "our DFT code", "known_error": "In our tests on 61 crystals, our DFT code and VASP agreed within 0.05 eV on a centre and 1 point on a share nine times in ten, but another choice of orbitals often changes a share by 10 to 60% of itself, and typically moves a centre by 0.1 eV, or by 0.3 for an early metal's d and 0.7 for a metal's p."}, "notes": ["Our DFT code projects the states on free atoms' orbitals, made orthogonal by Löwdin's method, and our own script averages over energy, so counts and shares are approximate.", "A shell's centre is the mean energy of the middle 80% of its filled states, over all its element's atoms, and its marks are the means around their 10% and 90% points. Its count includes its share of the bonds, so a formally empty shell has one too.", "Energies are from the Fermi level, and states are counted down to −12 eV, or −17 for Hf 5d and P 3p. A shell may have gaps between its marks, so its centre is a mean and needn't be a level. Weight in a distant band can pull a mark far out, and the centre too.", "Densities of states are of both spins, and are converged to about 5%, except beside narrow peaks and in dips. Those at the Fermi level are averaged over about 0.1 eV, so beside a steep edge they take in its tail.", "The rest of the states lies in shells that aren't named, such as most elements' outer s, or in no orbital, as between the atoms. Most metals' empty p shells aren't projected on, so their neighbours' counts and shares take in part of that weight.", "These states are calculated without spin–orbit coupling, which would split Hf 5d.", "The remaining notes are on the crystal's structure and ground state.", "r²SCAN puts the magnetic metals Cr, Fe and Co too low in energy beside many of their compounds, so one that has been made can seem unstable, most of all where that element is among its competing phases.", "r²SCAN can give a metal moments that are too large, or that the real one lacks, and can choose the wrong order."], "structure": {"cell": {"a": 6.339, "b": 3.553, "c": 7.484}, "sites": [["Hf", "4c", 0.032, 0.25, 0.1732], ["Fe", "4c", 0.1334, 0.25, 0.5642], ["P", "4c", 0.2677, 0.25, 0.8746]], "relaxed_in": "r²SCAN", "starting_structure": "a calculated one from the Materials Project"}, "values": {"filled_shells": {"Hf 5d": {"electrons_per_atom": 3.4, "centre_eV": -3.36, "lower_mark_eV": null, "upper_mark_eV": -0.7}, "Fe 3d": {"electrons_per_atom": 6.8, "centre_eV": -2.72, "lower_mark_eV": -5.1, "upper_mark_eV": -0.9}, "P 3p": {"electrons_per_atom": 3.8, "centre_eV": -5.33, "lower_mark_eV": -7.2, "upper_mark_eV": -2.6}}, "states_at_the_fermi_level_per_eV_per_atom": 0.39, "mean_states_per_eV_per_atom_in_ranges_from_the_fermi_level": {"−1.5 to 0 eV": 0.54, "−0.3 to 0 eV": 0.5, "0 to 0.3 eV": 0.42, "0 to 1.5 eV": 0.65}, "shares_at_the_fermi_level_percent": {"Fe 3d": 52, "Hf 5d": 35, "P 3p": 6, "the rest": 7}, "states_at_the_fermi_level_per_eV_per_atom_of_its_element": {"Hf 5d": 0.41, "Fe 3d": 0.61, "P 3p": 0.071}}, "ground_state": {"method": "r²SCAN", "program": "our DFT code", "energy_above_hull_meV_per_atom": 19, "magnetic_order": "antiferromagnetic"}, "notes_on_the_results": {"notes": ["Part of Hf 5d lies far down, among the s bands, which pull its lower mark down to −8.9 eV, so that isn't given as a value.", "Within 1.5 eV of the Fermi level the density of states, per eV and atom and averaged over about 0.1 eV, is highest (0.88) at −1.40 eV. Within 1.5 eV of the Fermi level it is lowest (0.36) at +0.05 eV.", "The remaining notes are on the crystal's structure and ground state.", "The crystal lies 19 meV per atom above another structure of this formula, one built by analogy with a form of HfRuP, in space group P-62m."]}, "run_times": {"this_property": ["Our DFT code, r²SCAN single point with density of states (12 atoms, 300 k-points, 1,881-point k-mesh for the density of states, spin-polarised): 1.9 min on 16 vCPUs (AMD EPYC)."]}}